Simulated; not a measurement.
{"material": "amorphous SiO₂/largely crystalline HfO₂ with an oxide layer of 75% Zr and 25% Hg", "family": "dipole layers between amorphous silica and largely crystalline hafnia", "design": {"dopant": "Zr", "codopant": "Hg", "share": 25}, "added_cations_1e14_per_cm2": {"Hg": 1.81, "Zr": 5.44}, "method": "Learned potentials made this structure. NEP89 quenched the two films, and PET-MAD relaxed them, and then, with every mass set to 25 u, melted the middle of the stack at 5000 K, held it at 3200 K for 4.5 ps, cooled it to 1400 K in 9 ps and then to 100 K, and relaxed it. r²SCAN at 500 eV (PAW, Γ point, dipole correction) then relaxed it for up to 12 steps, towards 0.12 eV/Å. Atoms tagged 0 stayed where the potentials put them, and those tagged 2 moved as one body. The undoped stacks' and crystalline oxides' values were calculated beforehand in the DFT code, with the same PAW files. A threshold shift is the vacuum step of a blank, which is the same stack with a layer of HfO₂, less this stack's.", "check_against_measurements": "This method missed its check: for six elements, differences between mean shifts were 0.32 V off, where 0.25 was allowed and predicting no change gives 0.44. That supports a large change's direction, and not its size. The other quantities are unchecked. No measured shift was compared for Hg. No measured shift was compared for Zr.", "limits": "There is no silicon channel, gate metal or fixed charge, and the layer was put at the interface by hand. The potentials have no explicit long-range electrostatics. PET-MAD's energies favour large dipoles more than r²SCAN's do, so it probably exaggerates differences between layers. The slab's free faces can set its gap. The melt's height is fixed by an assumed volume for each oxide, which the added thickness mostly repeats.", "note": "This is one small glass. Its step scatters from glass to glass by 0.6 to 1.2 V, depending on the layer, so only the mean of many is a prediction. A state's shares are as the DFT code divides it among the atoms, and another division would give other shares.", "zero_of_the_shifts": "The blank only adds HfO₂ to HfO₂, which should shift nothing, yet its vacuum step lies 0.26 ± 0.05 V from that of the stack with no layer, for an unknown cause. So the zero of these shifts is unsure by about that much, and those from the blank were mostly more negative than the measured ones.", "threshold_shift_of_all_cells_V": {"mean": -0.465, "standard_error": 0.078, "cells": 104, "mean_from_the_stack_with_no_layer": -0.166}, "r2SCAN": {"vacuum_step_hafnia_less_silica_eV": -0.853, "slab_gap_eV": 2.833, "highest_filled_state_shares": {"Si": 0.0, "O": 0.94, "Hf": 0.06, "Zr": 0.0, "Hg": 0.0}, "lowest_empty_state_shares": {"Si": 0.03, "O": 0.49, "Hf": 0.02, "Zr": 0.04, "Hg": 0.43}, "threshold_shift_V": -0.307, "largest_force_left_eV_per_angstrom": 0.171, "dopants": {"Hg": {"effective_coordination_number": 3.64, "oxygen_bond_angstrom": 2.207, "share_of_its_oxygens_on_Si": 0.62, "share_of_its_oxygens_on_Hf": 0.25}, "Zr": {"effective_coordination_number": 5.18, "oxygen_bond_angstrom": 2.069, "share_of_its_oxygens_on_Si": 0.32, "share_of_its_oxygens_on_Hf": 0.64}}, "Si_O_Si_bridges": 43, "oxygens_on_one_Si": 10, "O_O_bonds": 0}, "structure_from_the_learned_potentials": {"cell_angstrom": [10.5, 10.5, 30.0], "elements": "Si Si O O Si O Si O Si Si O O O O O O Si O O Si O O Si O O O O O Si O O O O Si O O Si Si O O Si O Si Si O O Si Si O O O O O O Si O O O O O O O Si O O Si O Si Si O O Si O O O O O O Hf O Hf O O O Hf O O O O O O O Hf O O Hf O O O Hf O Hf Hf Hf Hf O Hf O Hf Hf O Hf O O O O O Hf O O Hf Hf O O Hf Hf O O O O O O O O O Hf Hf O O O Hf O Hf Hf O Zr Zr O Zr Hg O O Zr O O O O Hg O O O Zr O Zr O O", "tags": "0101000011100001110111100100111111100110000111000101011000111001111011102221111221112111112212221111212212212112212121122121211112111222112111121111111111111111111111", "positions_angstrom": [[4.026, 0.804, 6.408], [9.048, 4.064, 11.044], [7.85, 9.579, 5.562], [8.494, 5.392, 11.934], [6.425, 9.243, 6.32], [7.815, 1.216, 8.776], [9.622, 6.257, 6.237], [5.628, 2.714, 9.055], [5.094, 7.978, 11.155], [2.852, 2.497, 10.931], [1.795, 5.592, 12.159], [0.784, 2.546, 5.717], [5.471, 4.987, 5.768], [0.204, 5.222, 5.537], [9.85, 6.064, 7.856], [5.46, 7.79, 9.579], [6.952, 2.134, 9.81], [2.024, 9.894, 9.853], [6.724, 6.075, 7.829], [6.383, 6.496, 9.294], [10.201, 4.521, 9.989], [3.587, 3.849, 10.421], [2.057, 4.316, 13.212], [9.876, 7.841, 5.89], [8.093, 5.905, 5.728], [5.061, 9.522, 11.583], [2.8, 4.302, 5.656], [1.184, 4.244, 7.73], [7.833, 6.82, 11.547], [6.48, 1.289, 11.116], [1.617, 6.195, 9.54], [2.01, 1.944, 9.647], [10.22, 6.583, 15.597], [4.752, 4.049, 9.331], [5.636, 5.231, 9.969], [3.598, 0.368, 7.942], [8.024, 10.09, 8.686], [2.156, 6.684, 11.012], [7.834, 6.767, 9.939], [4.524, 2.376, 6.252], [1.084, 0.961, 6.02], [5.212, 10.276, 5.936], [9.383, 9.387, 6.132], [8.87, 9.548, 11.621], [2.529, 7.279, 16.084], [3.918, 1.342, 11.214], [1.238, 4.073, 6.118], [2.177, 0.593, 8.73], [4.113, 4.438, 7.909], [5.188, 0.929, 13.463], [6.049, 7.687, 5.921], [3.674, 7.184, 11.262], [2.629, 0.649, 5.54], [8.076, 9.552, 10.205], [4.042, 7.989, 16.116], [6.734, 9.429, 7.922], [9.28, 9.691, 7.737], [1.032, 0.646, 7.608], [7.836, 3.438, 10.166], [2.061, 2.962, 12.272], [1.253, 7.971, 11.492], [10.432, 10.447, 5.439], [4.257, 4.004, 6.352], [8.218, 10.285, 12.865], [9.419, 3.024, 12.216], [1.38, 9.626, 11.339], [10.338, 10.104, 11.29], [0.467, 5.274, 8.75], [5.19, 0.626, 11.899], [8.901, 7.934, 12.069], [2.07, 10.233, 12.654], [6.55, 6.152, 6.235], [5.485, 9.756, 23.749], [7.95, 8.337, 22.407], [2.935, 9.88, 23.862], [3.069, 1.506, 15.368], [6.536, 2.921, 19.714], [0.17, 1.112, 21.815], [3.129, 2.623, 17.294], [10.458, 9.907, 23.905], [9.786, 1.333, 23.552], [9.32, 6.539, 20.234], [9.426, 9.885, 19.718], [1.372, 3.19, 16.633], [9.554, 4.67, 23.42], [0.217, 8.224, 21.859], [8.786, 3.623, 16.316], [10.466, 1.401, 14.63], [0.925, 3.046, 20.215], [5.02, 2.86, 16.322], [3.046, 6.537, 23.79], [7.975, 4.485, 22.236], [5.314, 1.202, 19.484], [0.55, 2.996, 23.699], [8.419, 6.363, 23.88], [6.706, 9.941, 22.179], [6.678, 6.506, 20.262], [8.858, 4.469, 18.861], [5.384, 4.841, 21.725], [7.712, 3.001, 17.911], [5.514, 1.281, 21.944], [5.25, 8.172, 19.595], [4.19, 8.219, 23.301], [1.88, 2.992, 22.173], [7.904, 6.385, 18.707], [2.702, 8.246, 21.886], [1.591, 9.943, 22.256], [6.494, 4.408, 14.547], [4.242, 1.033, 23.553], [7.991, 9.989, 18.327], [1.732, 1.27, 18.392], [9.612, 8.012, 23.457], [0.359, 6.423, 23.761], [4.142, 9.907, 19.802], [2.78, 4.784, 21.946], [0.253, 4.814, 21.842], [5.767, 1.723, 24.561], [5.226, 4.546, 19.637], [1.443, 6.473, 20.093], [8.637, 2.943, 24.261], [6.916, 6.311, 22.363], [0.215, 1.188, 19.664], [8.025, 0.853, 22.831], [9.13, 1.685, 18.583], [4.309, 4.92, 23.455], [0.188, 8.401, 16.413], [0.022, 9.207, 14.513], [1.676, 9.886, 16.408], [6.504, 4.946, 18.04], [3.466, 2.997, 23.624], [1.403, 9.917, 20.143], [3.565, 4.748, 17.38], [4.162, 6.387, 19.517], [5.538, 6.749, 23.737], [2.72, 1.128, 22.032], [1.673, 6.447, 22.192], [0.081, 4.873, 19.755], [6.68, 10.109, 20.136], [5.998, 4.276, 24.241], [4.014, 2.913, 19.328], [2.651, 9.977, 18.344], [7.182, 0.997, 15.335], [0.018, 8.149, 19.734], [6.827, 2.79, 23.322], [4.166, 0.781, 17.697], [2.622, 6.4, 18.084], [4.873, 4.786, 15.445], [0.737, 4.439, 14.133], [1.632, 0.353, 14.584], [0.19, 6.982, 13.521], [9.084, 9.806, 16.605], [9.365, 7.745, 18.028], [8.895, 0.233, 14.714], [0.806, 5.392, 17.902], [6.308, 7.214, 12.004], [5.407, 8.255, 21.655], [5.059, 6.789, 15.791], [7.996, 3.441, 13.652], [6.708, 1.035, 17.961], [3.999, 8.273, 17.801], [4.412, 9.41, 15.455], [0.075, 4.465, 16.059], [3.408, 4.519, 14.067], [5.135, 0.883, 15.459], [1.359, 8.241, 18.22], [6.83, 8.241, 18.295]]}, "structure_after_r2SCAN": {"cell_angstrom": [10.5, 10.5, 30.0], "elements": "Si Si O O Si O Si O Si Si O O O O O O Si O O Si O O Si O O O O O Si O O O O Si O O Si Si O O Si O Si Si O O Si Si O O O O O O Si O O O O O O O Si O O Si O Si Si O O Si O O O O O O Hf O Hf O O O Hf O O O O O O O Hf O O Hf O O O Hf O Hf Hf Hf Hf O Hf O Hf Hf O Hf O O O O O Hf O O Hf Hf O O Hf Hf O O O O O O O O O Hf Hf O O O Hf O Hf Hf O Zr Zr O Zr Hg O O Zr O O O O Hg O O O Zr O Zr O O", "tags": "0101000011100001110111100100111111100110000111000101011000111001111011102221111221112111112212221111212212212112212121122121211112111222112111121111111111111111111111", "positions_angstrom": [[4.026, 0.804, 6.408], [9.043, 4.055, 11.009], [7.85, 9.579, 5.562], [8.525, 5.367, 11.948], [6.425, 9.243, 6.32], [7.815, 1.216, 8.776], [9.622, 6.257, 6.237], [5.628, 2.714, 9.055], [5.136, 7.996, 11.122], [2.909, 2.437, 10.936], [2.005, 5.509, 12.046], [0.784, 2.546, 5.717], [5.471, 4.987, 5.768], [0.204, 5.222, 5.537], [9.85, 6.064, 7.856], [5.514, 7.793, 9.556], [6.971, 2.168, 9.788], [1.978, 9.838, 9.781], [6.724, 6.075, 7.829], [6.399, 6.474, 9.296], [10.236, 4.546, 10.015], [3.611, 3.802, 10.427], [2.082, 4.244, 13.131], [9.876, 7.841, 5.89], [8.093, 5.905, 5.728], [5.179, 9.531, 11.545], [2.8, 4.302, 5.656], [1.184, 4.244, 7.73], [7.832, 6.779, 11.549], [6.529, 1.357, 11.121], [1.668, 6.18, 9.462], [2.041, 1.91, 9.667], [10.011, 6.474, 15.225], [4.754, 4.041, 9.327], [5.614, 5.234, 9.97], [3.598, 0.368, 7.942], [8.024, 10.09, 8.686], [2.221, 6.645, 10.926], [7.854, 6.703, 9.944], [4.524, 2.376, 6.252], [1.084, 0.961, 6.02], [5.212, 10.276, 5.936], [9.383, 9.387, 6.132], [8.83, 9.525, 11.597], [2.37, 7.036, 15.735], [3.975, 1.297, 11.248], [1.238, 4.073, 6.118], [2.177, 0.593, 8.73], [4.113, 4.438, 7.909], [5.337, 0.838, 13.481], [6.049, 7.687, 5.921], [3.674, 7.292, 11.185], [2.629, 0.649, 5.54], [8.053, 9.518, 10.181], [3.85, 7.805, 15.823], [6.734, 9.429, 7.922], [9.28, 9.691, 7.737], [1.032, 0.646, 7.608], [7.838, 3.504, 10.069], [2.078, 2.859, 12.251], [1.197, 7.867, 11.392], [10.432, 10.447, 5.439], [4.257, 4.004, 6.352], [8.106, 10.314, 12.772], [9.352, 2.915, 12.095], [1.339, 9.533, 11.249], [10.311, 10.053, 11.275], [0.467, 5.274, 8.75], [5.283, 0.618, 11.906], [8.854, 7.931, 12.055], [2.109, 10.092, 12.532], [6.55, 6.152, 6.235], [5.149, 9.458, 23.322], [7.614, 8.039, 21.98], [2.599, 9.582, 23.436], [3.045, 1.392, 15.184], [6.212, 2.641, 19.068], [-0.178, 0.838, 21.386], [2.831, 2.396, 17.073], [10.122, 9.61, 23.479], [9.45, 1.036, 23.126], [8.977, 6.245, 19.794], [9.098, 9.591, 19.369], [1.147, 3.004, 16.329], [9.217, 4.373, 22.993], [-0.12, 7.915, 21.438], [8.585, 3.527, 15.874], [10.44, 1.375, 14.437], [0.516, 2.762, 19.783], [5.035, 2.64, 16.341], [2.71, 6.24, 23.363], [7.638, 4.187, 21.809], [5.006, 0.929, 19.151], [0.214, 2.698, 23.272], [8.083, 6.065, 23.454], [6.37, 9.644, 21.753], [6.346, 6.132, 19.793], [8.514, 4.175, 18.352], [5.046, 4.524, 21.286], [7.298, 2.606, 17.193], [5.178, 0.983, 21.517], [4.957, 7.891, 19.216], [3.853, 7.922, 22.874], [1.543, 2.694, 21.747], [7.593, 6.078, 18.24], [2.366, 7.949, 21.46], [1.255, 9.645, 21.829], [6.298, 4.202, 14.318], [3.905, 0.736, 23.127], [7.687, 9.658, 17.958], [1.373, 1.018, 18.024], [9.276, 7.714, 23.031], [0.023, 6.125, 23.335], [3.837, 9.628, 19.512], [2.444, 4.487, 21.519], [-0.101, 4.537, 21.403], [5.431, 1.426, 24.134], [4.878, 4.278, 19.134], [1.106, 6.198, 19.678], [8.301, 2.645, 23.835], [6.579, 6.014, 21.936], [-0.196, 0.92, 19.23], [7.689, 0.555, 22.405], [8.691, 1.313, 18.096], [3.973, 4.623, 23.028], [-0.082, 8.259, 16.048], [-0.119, 9.232, 14.236], [1.53, 9.664, 16.107], [6.146, 4.764, 17.455], [3.13, 2.7, 23.197], [1.047, 9.652, 19.749], [3.38, 4.468, 17.293], [3.826, 6.17, 19.183], [5.202, 6.452, 23.31], [2.383, 0.831, 21.605], [1.337, 6.149, 21.765], [-0.305, 4.579, 19.312], [6.39, 9.835, 19.736], [5.662, 3.978, 23.814], [3.665, 2.603, 19.132], [2.342, 9.73, 18.07], [7.237, 1.292, 15.386], [-0.318, 7.854, 19.332], [6.491, 2.492, 22.895], [3.814, 0.556, 17.45], [2.321, 6.202, 17.757], [4.866, 4.631, 15.44], [0.661, 4.417, 13.858], [1.555, 0.246, 14.387], [0.251, 6.891, 13.276], [8.827, 9.611, 16.253], [9.037, 7.526, 17.617], [8.822, 0.308, 14.567], [0.52, 5.195, 17.518], [6.299, 7.168, 11.982], [5.116, 7.926, 21.254], [4.936, 6.654, 15.57], [7.818, 3.252, 13.436], [6.247, 0.511, 17.47], [3.696, 8.066, 17.497], [4.273, 9.241, 15.222], [-0.131, 4.307, 15.711], [3.332, 4.362, 14.12], [5.05, 0.705, 15.473], [1.052, 8.0, 17.84], [6.514, 7.942, 17.91]]}, "run_times": ["melt and quench of 2 cells with the learned potential PET-MAD, 64 runs (166 atoms): 2,075 to 6,027 s each on 4 vCPUs (AMD EPYC, Intel Xeon).", "r²SCAN relaxation, 120 runs (166 atoms): 161 to 1,134 s each on 16 vCPUs (AMD EPYC, Intel Xeon).", "HSE06 single point, 3 runs (166 atoms): 475 to 554 s each on 16 vCPUs (AMD EPYC)."]}